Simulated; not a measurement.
{"formula": "Ag4TiS4", "space_group": "I-42m", "property": "lattice thermal conductivity", "of": {"temperature_K": 300}, "method": {"name": "harmonic phonons by finite displacements in r²SCAN", "program": "Our DFT code for the forces and phonopy 4.13 for the interpolation, with our own scripts for the force constants and sums", "known_error": "In our tests of r²SCAN, 11 of 136 crystals with a measured structure had an imaginary mode, and in 7 crystals whose lowest mode was at 20i to 73i cm⁻¹, VASP's lay within 9 cm⁻¹ of it."}, "notes": ["Wavevectors q are in the reciprocal axes of the conventional cell.", "The remaining notes are on the crystal's structure and ground state.", "r²SCAN puts Cu's and Ag's filled d levels too high, so such a compound's gap is typically 0.6 to 1.1 eV too narrow, and can close."], "caution": "Some of these results are doubtful; see the notes after them.", "structure": {"cell": {"a": 6.045, "c": 10.713}, "sites": [["Ag", "4c", 0, 0.5, 0], ["Ag", "4e", 0, 0, 0.2984], ["Ti", "2a", 0, 0, 0], ["S", "8i", 0.2179, 0.2179, 0.1268]], "relaxed_in": "r²SCAN", "starting_structure": "a calculated one, made by putting other elements into a structure from the Materials Project or the Crystallography Open Database and relaxing it with the learned potential PET-OMat"}, "values": {"conductivity_W_per_m_K": null}, "ground_state": {"method": "r²SCAN", "program": "our DFT code", "energy_above_hull_meV_per_atom": 7, "magnetic_order": "none"}, "notes_on_the_results": {"notes": ["No conductivity was calculated, since the Boltzmann equation needs every phonon to be real.", "There are imaginary modes at 2 of the 4 wavevectors that were calculated. The lowest calculated mode is 30i cm⁻¹ at q = (1/2, 1/2, 0). It has 85% of its kinetic energy on Ag and 15% on S, and moves the atoms mostly perpendicular to c. Ag moves furthest. So the crystal would distort at 0 K, unless zero-point motion prevents it. Heat can make such a structure stable, which harmonic phonons can't show."]}, "run_times": {"this_property": ["Our DFT code, r²SCAN single point, 11 runs (9 atoms, 128 k-points): 12 to 25 s each on 4 vCPUs (AMD EPYC), summing to 4.1 min.", "Our DFT code, r²SCAN single point, 29 runs (18 atoms, 64 k-points): 14 to 24 s each on 16 vCPUs, summing to 8.3 min.", "Our DFT code, r²SCAN DFPT permittivity and Born charges with their ground state (9 atoms, 75 k-points, further k-points of its own for the field's response): 16 s on 16 vCPUs (AMD EPYC).", "phonopy, phonon spectrum and thermal properties from given force constants (9 atoms): 2 s on 4 vCPUs (AMD EPYC).", "phonopy, phonon density of states from given force constants (9 atoms): 1 s on 4 vCPUs (AMD EPYC).", "Together these used 2.6 vCPU-hours."]}}